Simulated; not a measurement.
{"film": "amorphous In–Ga oxide (In:Ga = 2:1)", "defect": "one added H", "method": "Plane-wave PAW DFT in VASP 6.6.1, with the potentials In_d, Ga_d_GW, Zn, O and H, at 450 eV, in a periodic amorphous cell of about 72 metal atoms, made self-consistent at the one k-point (¼, ¼, ¼). Each run begins with a rough one in PBEsol, which in a charged cell gives a BRMIX warning, as it starts from neutral atoms. Every run is a single point at a structure that r²SCAN relaxed in our DFT code, in a cell that a learned potential had quenched. A defect's structure is a minimum from a search about one site. It needn't be the lowest there, nor its charge the stable one. The cell has one defect for about 100 O, and a uniform background cancels any charge. Its O are matched to the perfect film's by the least movement, which also names any vacant site, and a distance from the defect is from the nearest of that site and its H. r²SCAN and LAK are meta-GGAs, and HSE06 is a screened hybrid. A shift is a core electron's binding energy, as XPS sees it, less its element's mean in the perfect cell. An initial-state shift has no hole, and is that of the depth of r²SCAN's 1s level, for the metals too. A shift with the hole comes from the cost in total energy of taking an electron from one atom's O 1s, In 3d, Ga 2p or Zn 2p shell and out of the cell, while the valence electrons relax, without spin, and the atoms and the other core electrons are held. That cost less the 1s level's depth is set against its mean over eight O, or two atoms of that metal, drawn at random from the perfect cell, and the difference is added to the initial-state shift. A defect's cell is aligned with the perfect one on the levels of the half of the atoms that lie furthest from the defect. The atoms described are any hydroxyl's O, the nearest metal to any H on metal and, where electrons are trapped, the nearby metal or pair of metals whose spheres gain most s electrons in r²SCAN. Beside an H, those must also match the metals that hold the electrons in our DFT code. If that leaves no O or no metal, the most changed one is added, which is that within 4 Å whose 1s level the defect moves most, up or down. In, Ga and Zn count as bonded to O within 2.65, 2.35 and 2.5 Å, and to H within 2.45, 2.2 and 2.25, and H to O within 1.3.", "film's_making": "The film is modelled by 8 cubic, periodic and stoichiometric cells of 180 atoms, with no surface and no hydrogen of their own. A learned potential cooled each from a melt, at 10 K/ps from 1,900 to 700 K, at no pressure. r²SCAN relaxed the cells to zero pressure, though a cube keeps a shear stress of about 1 GPa, and aged them: it put a vacancy (neutral, and +2) or a proton at each O, or a hydride beside each metal atom, relaxed, undid that and relaxed again, and kept any form that was over 0.04 eV lower with no O–O or metal–metal bond. A wider search can still find lower ones. A sputtered or ALD film isn't made so, and its structure may differ.", "known_errors": "An initial-state shift can have the wrong sign beside a defect: in our first 450 or so defects, r²SCAN's hole added 0.4 to 1.0 eV at a hydroxyl, and took 0.3 to 1.0 eV from a metal with trapped electrons, 0.2 ± 0.1 from a hydride's metal and 0.1 ± 0.2 from an O beside a vacancy. Beside a charged defect that was alone, with no free carriers, the shifts would be roughly 0.2 eV higher for each positive charge and lower for each negative one, which can be 100% of them, and that isn't added. The few drawn atoms leave the zero of the shifts with a hole unsure by about 0.04 eV, or 8% of a shift of 0.5 eV. In five defects' cells, a cutoff of 600 eV or four k-points moved r²SCAN's shifts by at most 0.01 eV, or 2% of their mean size. Between gases, such shifts were within about 5% of those of PySCF with all electrons, though each metal had only two or three gases. No larger cell was tried, and no second code has repeated a film.", "lab_check": "Against hydroxyls' measured O 1s shifts in eight crystalline hydroxides and oxyhydroxides, r²SCAN's were 14% (0.16 eV) off on average, mostly too small, which passes our bar of 25%. LAK's and HSE06's were 12% off. In amorphous InGaZnO₄, ZnGa₂O₄ and ZnAl₂O₄, seven separations of O 1s from a metal's line, less the same in that metal's own oxide, were 92% (0.23 eV) off in r²SCAN, which misses that bar, though the sources themselves scatter by 0.1 to 0.3 eV. The shifts of metal–metal bonds in GaSe and InSe had the right sign and were 33% too small, but are too few for a test. No shift at a vacancy or a hydride was checked.", "series": "XPS shifts: added H atoms in amorphous In–Ga oxide (In:Ga = 2:1)", "cell": {"name": "cell 2, site 110", "atoms_with_no_defect": "In48 Ga24 O108", "side_Å": 13.15, "film's_density_g/cm³": 6.44}, "charge": "−1", "hydrogen_is": "H on metal", "atoms_within_4_Å_of_the_defect_or_described_below,_by_their_numbers_in_this_cell,_xyz_in_Å": "H 180: 0.00 0.00 0.00; In 43: -0.87 -1.52 0.07; O 139: 0.68 1.89 0.80; In 46: -0.95 1.82 -0.86; Ga 67: 1.34 0.44 1.79; O 94: 0.01 0.61 -2.33; In 39: 2.10 -0.36 -1.44; O 178: 1.25 -2.16 -0.68; O 126: -1.96 -0.57 1.74; O 110: 0.87 -1.25 2.31; O 141: -2.54 -0.09 -1.15; O 144: 2.77 -0.18 0.71; O 128: -1.05 -2.40 -1.92; O 153: -2.02 2.41 0.91; Ga 55: -2.51 1.08 2.15; In 16: -1.57 -0.67 -3.07; In 26: 2.38 -2.42 1.15; O 142: 2.53 1.59 -2.00; O 132: -1.43 -3.24 1.06; O 89: 0.45 3.26 -1.82; In 42: 2.04 3.15 -0.30; O 102: 1.17 1.44 3.38; Ga 58: 0.62 -2.95 -2.43; Ga 54: 0.95 1.94 -3.31", "about_this_form": ["This form came from a search for H on metal, which usually isn't the lowest at this charge: in r²SCAN a hydroxyl beside a metal–metal bond is often lower."], "atoms": [{"line": "O 1s of atom 141", "is": "the most changed O within 4 Å", "neighbours_(and_how_many_O_each_metal_has)": "Ga at 1.91 Å (5 O), In at 2.23 Å (6 O), In at 2.47 Å (6 O), In at 2.50 Å (6 O), In at 2.52 Å (5 O)", "from_the_defect_Å": 2.79, "in_the_perfect_film": "Ga at 1.94 Å (5 O), In at 2.20 Å (5 O), In at 2.22 Å (6 O), In at 2.44 Å (6 O)", "moved_from_there_Å": 0.29, "initial-state_shift_in_r²SCAN_eV": -0.1, "of_which_the_change_from_the_perfect_film_eV": -0.41, "shift_with_the_hole_eV": {"r²SCAN": -0.25, "LAK": -0.24, "HSE06": -0.26}}, {"line": "In 3d of atom 43", "is": "the nearest metal to an H on metal", "neighbours": "O at 2.06, 2.18, 2.21, 2.34 and 2.52 Å; H at 1.76 Å; nearest metal Ga at 3.25 Å", "from_the_defect_Å": 1.76, "in_the_perfect_film": "O at 2.06, 2.07, 2.18, 2.19 and 2.20 Å; nearest metal Ga at 3.17 Å", "moved_from_there_Å": 0.12, "initial-state_shift_in_r²SCAN_eV": 0.16, "of_which_the_change_from_the_perfect_film_eV": -0.1, "shift_with_the_hole_eV": {"r²SCAN": -0.06, "LAK": -0.04, "HSE06": -0.09}}], "other_atoms_within_4_Å": {"columns": "the atom (and its neighbours), its distance from the defect in Å, its initial-state shift in r²SCAN, and the change in that from the perfect film, in eV", "rows": ["O 139 (In3Ga) 2.16 0.36 0.02", "In 46 (6 O and 1 H, was 6 O) 2.22 0.63 0.07", "Ga 67 (4 O) 2.28 0.30 0.19", "O 94 (In3Ga) 2.41 0.20 -0.10", "In 39 (6 O) 2.57 0.62 0.24", "O 178 (In3Ga, was In3) 2.58 -0.04 0.00", "O 126 (In2Ga) 2.68 -0.26 -0.35", "O 110 (In2Ga) 2.77 -0.28 0.15", "O 144 (In3Ga) 2.87 0.37 0.29", "O 128 (In3Ga) 3.25 -0.06 0.03", "O 153 (In3Ga) 3.27 0.55 -0.08", "Ga 55 (4 O) 3.48 0.15 -0.13", "In 16 (6 O) 3.52 -0.33 -0.09", "In 26 (6 O) 3.58 -0.43 0.15", "O 142 (In3Ga) 3.60 0.02 -0.04", "O 132 (In2Ga2) 3.70 0.04 -0.01", "O 89 (In2Ga2) 3.76 -0.23 -0.04", "In 42 (6 O) 3.76 0.14 0.02", "O 102 (In2Ga2) 3.85 0.26 -0.14", "Ga 58 (5 O, was 4 O) 3.87 0.02 0.04", "Ga 54 (6 O) 3.96 -0.17 -0.06"]}, "initial-state_shifts_in_r²SCAN_of_the_cell's_108_O": {"mean_change_from_the_perfect_film_of_the_13_within_4_Å_eV": -0.05, "greatest_eV": {"here": 0.74, "at_the_same_sites_in_the_perfect_film": 0.73}, "number_over_+0.8_eV": {"here": 0, "at_the_same_sites_in_the_perfect_film": 0}}, "rough_addition_to_the_shifts_beside_the_defect_if_it_were_alone,_with_no_background_or_free_carriers,_as_a_point_charge_in_the_film's_calculated_static_permittivity_eV": -0.17, "mean_seconds_for_one_hole_on_16_vCPUs,_with_the_last_two_starting_from_r²SCAN's_orbitals": {"the start in PBEsol": 252, "r²SCAN": 407, "LAK": 488, "HSE06": 2228}, "run_times": ["r²SCAN ground state, with core levels and field gradients, in VASP, 2 runs (180 to 181 atoms): 661 to 943 s each on 16 vCPUs (AMD EPYC, Intel Xeon).", "single points with a core hole in r²SCAN, then LAK, then HSE06, in VASP, 2 runs (181 atoms): 3,330 to 3,424 s each on 16 vCPUs (AMD EPYC, Intel Xeon).", "LAK ground state, with core levels and field gradients, in VASP (181 atoms): 904 s on 16 vCPUs (Intel Xeon).", "HSE06 ground state, with core levels and field gradients, in VASP (181 atoms): 3,185 s on 16 vCPUs (AMD EPYC)."]}